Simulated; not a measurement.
{"formula": "LiNpSbS4", "space_group": "Imma", "property": "band gap", "method": {"name": "HSE06, without phonons or spin–orbit coupling", "program": "dft", "known_error": "We have no test on such magnets, and in our tests on four magnetic dioxides of actinides HSE06 missed the measured gap by 0.3 eV on average."}, "notes": ["Whether the gap is direct is judged in the zone of the magnetic cell, which is twice as large as the crystal's primitive cell and folds its bands.", "Spin–orbit coupling, which is left out, splits a partly filled f shell, and may change this gap markedly.", "The remaining notes are on the crystal's structure and ground state.", "A partly filled 5f shell has several states in r²SCAN, and a calculation can end in one that is up to 0.1 eV per atom above the lowest, with another gap and another ranking of the magnetic orders.", "The ground state's moments on neptunium are the spins alone, without the orbital moments that spin–orbit coupling brings. The real moments on neptunium, and their order, may be quite different, or they may vanish.", "r²SCAN puts the filled 5f levels of neptunium too high and the empty ones too low, so the real gap may be much wider than r²SCAN's.", "r²SCAN+rVV10 can choose the wrong magnetic order, or give one to a crystal that really has none."], "structure": {"cell": {"a": 7.751, "b": 7.979, "c": 11.247}, "sites": [["Li", "4e", 0, 0.25, 0.6272], ["Np", "4a", 0, 0, 0], ["Sb", "4c", 0.25, 0.25, 0.25], ["S", "8h", 0, 0.0076, 0.2373], ["S", "8i", 0.2372, 0.25, 0.007]], "relaxed_in": "r²SCAN+rVV10", "starting_structure": "a calculated one from the Alexandria database"}, "values": {"band_gap_eV": 1.3, "gap_type": "indirect, but nearly direct", "least_direct_gap_eV": 1.32, "band_gap_with_spin_orbit_eV": null}, "ground_state": {"method": "r²SCAN+rVV10", "program": "dft", "energy_above_hull_meV_per_atom": 44, "band_gap_eV": 0.44, "band_gap_with_spin_orbit_eV": 0.48, "magnetic_order": "antiferromagnetic"}, "notes_on_the_results": {"notes": ["HSE06 with spin–orbit coupling isn't set up here for magnets. The change that the coupling makes in r²SCAN+rVV10 would leave a gap of 1.33 eV, but what it does to this partly filled shell there needn't hold in HSE06."]}, "run_times": {"this_property": ["HSE06 single point with band energies, 2 runs (28 atoms, 15 k-points, bands at 6 k-points, spin-polarised): 9.2 to 18 min each on 32 vCPUs (Intel Xeon).", "PBEsol+U single point, 2 runs (28 atoms, 4 k-points, spin-polarised): 20 s to 3.4 min each on 4 vCPUs (Intel Xeon).", "PBEsol+U search for the lowest filling of the orbitals (28 atoms, 4 k-points, spin-polarised, light settings): 6.3 min on 4 vCPUs (Intel Xeon).", "Together these used 15 vCPU-hours."]}}